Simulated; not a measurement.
{"formula": "Mg(HF2)2", "space_group": "Fddd", "property": "relaxed structure and formation energy", "method": {"name": "r²SCAN", "program": "dft", "known_error": "On oxides and halides in our tests, it missed measured formation enthalpies by 0.07 eV per atom and volumes by 1% on average. Its competing phases and elements may have used any of our builds. Put on one zero, their energies agreed within 0.13 meV per atom in nine of ten, but about one magnetic run in fifty ended in another state."}, "notes": ["A learned potential took the relaxation's first steps, and DFT finished it. No distortion of lower symmetry was looked for, except any that an order of spins or orbitals brings, so the crystal may be unstable against one.", "The hull is built from a list of measured and predicted phases of these elements, in the same method. Most of those were relaxed by a learned potential and then loosely by DFT, which in a few left the potential's cell as it was.", "The formation energy leaves out zero-point energy, which matters with so much hydrogen.", "The formation energy is relative to hcp Mg, H₂ molecules and F₂ molecules.", "Our list of phases has no other structure of this formula, so none was compared.", "The gap of a halide in r²SCAN is typically 25 to 35% too narrow, by our tests."], "values": {"formation_energy_eV_per_atom": -2.541, "energy_above_hull_meV_per_atom": 44, "cohesive_energy_eV_per_atom": 3.95, "band_gap_eV": 8.45, "gap_is_direct": true, "least_direct_gap_eV": 8.45, "density_g_per_cm3": 2.94, "volume_Å3_per_atom": 8.25, "magnetic_order": "none", "dimensions_of_bonding": 3, "is_polar": false, "nearest_neighbours_Å": {"H–F": 1.14, "Mg–F": 2.05}, "neighbours": {"Mg": "8 F (4 at 2.05 and 4 at 2.23 Å)", "H": "2 F at 1.14 Å (176° apart)", "F": "1 H at 1.14 Å and 2 Mg at 2.05 and 2.23 Å (Mg–F–Mg 112°)"}, "shortest_distances_of_other_pairs_Å": {"Mg–Mg": 3.55}, "lowest_mixture_of_other_formulas": [{"formula": "HF", "space_group": "Cmc2_1", "share_of_atoms": 0.571, "formation_energy_eV_per_atom": -1.647, "structure_is_from": "our own calculations"}, {"formula": "MgF2", "space_group": "P4_2/mnm", "share_of_atoms": 0.429, "formation_energy_eV_per_atom": -3.835, "structure_is_from": "the Materials Project"}], "energy_above_that_mixture_meV_per_atom": 44}, "structure": {"origin_choice": 2, "cell": {"a": 5.366, "b": 9.01, "c": 9.561}, "sites": [["Mg", "8a", 0.125, 0.125, 0.125], ["H", "16g", 0.125, 0.125, 0.5055], ["F", "32h", 0.0393, 0.2953, 0.9908]], "relaxed_in": "r²SCAN", "before_relaxation": {"source": "a calculated one, made by putting other elements into a structure from the Materials Project or the Crystallography Open Database and relaxing it with the learned potential PET-OMat", "space_group": "Fddd", "origin_choice": 2, "cell": {"a": 5.458, "b": 9.189, "c": 9.711}, "sites": [["Mg", "8a", 0.125, 0.125, 0.125], ["H", "16g", 0.125, 0.125, 0.5039], ["F", "32h", 0.0415, 0.2979, 0.9928]]}}, "notes_on_the_results": {"notes": ["Through its 8 F, Mg shares edges with 4 Mg.", "The relaxed crystal is itself among the listed phases, one built by analogy with a form of CaH₂F₄.", "No moments survive from a start with parallel spins.", "The band gap is direct, at Γ."]}, "run_times": {"relaxation_and_ground_state": ["The learned potential PET-MAD, first guess at the structure, which DFT may not use (14 atoms): 13 s on 4 vCPUs (AMD EPYC).", "r²SCAN single point, 2 runs (14 atoms): 10 s (105 k-points, spin-polarised) and 11 s (7×7×7 k-mesh) on 4 vCPUs (Intel Xeon).", "r²SCAN relaxation (14 atoms, 105 k-points, 6 steps): 9 s on 4 vCPUs (Intel Xeon).", "r²SCAN single point with band energies, 2 runs (14 atoms, 105 k-points): 6 s (bands at 4 k-points) and 15 s (bands at 95 k-points) on 4 vCPUs (Intel Xeon).", "Together these used 4.3 vCPU-minutes."]}}